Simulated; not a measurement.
{"formula": "C6H12O12·2H2O", "space_group": "P-1", "property": "effective masses", "method": {"name": "r²SCAN+rVV10 without spin–orbit coupling or phonons, as the bare bands' conductivity masses, averaged over each edge's carriers at 300 K", "program": "The DFT code and BoltzTraP2 26.3.1", "known_error": "We have no test on crystals of molecules, whose masses depend strongly on the functional, and whose real carriers often hop as small polarons."}, "notes": ["A carrier's mass is the harmonic mean over directions.", "The distance to the next band is the least at one k-point, among the states within 0.1 eV of the edge.", "Coordinates of k are in the reciprocal axes of the conventional cell.", "The remaining notes are on the crystal's structure and ground state.", "In a crystal of molecules, the gap in r²SCAN+rVV10 was typically 35 to 45% narrower than by G₀W₀ in our tests."], "values": {"electron_mass_mₑ": 0.69, "electron_masses_by_direction_mₑ": {"at 25° from [111]": 0.55, "at 9° from [11−1]": 0.58, "at 17° from [1−10]": 1.2}, "electron_density_of_states_mass_mₑ": 0.72, "effective_density_of_conduction_states_at_300_K_per_cm3": 1.5e+19, "conduction_bottom_at": "Γ", "distance_to_the_next_conduction_band_eV": 1.54, "hole_mass_mₑ": 2.0, "hole_masses_by_direction_mₑ": {"at 13° from c": 1.2, "at 2° from a": 2.1, "at 7° from the normal to the ac plane": 3.9}, "hole_density_of_states_mass_mₑ": 2.1, "effective_density_of_valence_states_at_300_K_per_cm3": 7.5e+19, "valence_top_at": "zone-boundary point k = (0.5, −0.5, 0)", "distance_to_the_next_valence_band_eV": 0.48}, "structure": {"cell": {"a": 6.104, "b": 6.85, "c": 7.21, "alpha": 100.69, "beta": 100.41, "gamma": 114.72}, "sites": [["C", "2i", 0.1275, 0.0903, 0.3487], ["C", "2i", 0.1631, 0.0426, 0.6993], ["C", "2i", 0.2503, 0.2082, 0.5735], ["H", "2i", 0.2292, 0.749, 0.8653], ["H", "2i", 0.1593, 0.7715, 0.5471], ["H", "2i", 0.1828, 0.1971, 0.1188], ["H", "2i", 0.2007, 0.4245, 0.7591], ["H", "2i", 0.1821, 0.7053, 0.0621], ["H", "2i", 0.3976, 1.0132, 0.331], ["H", "2i", 0.4483, 0.2304, 0.938], ["H", "2i", 0.4052, 0.5454, 0.3604], ["O", "2i", 0.1822, 0.3783, 0.6179], ["O", "2i", 0.1903, 0.2608, 0.2549], ["O", "2i", 0.2129, 0.9395, 0.2832], ["O", "2i", 0.2515, 0.6665, 0.9585], ["O", "2i", 0.2599, 0.1661, 0.8965], ["O", "2i", 0.2632, 0.8895, 0.6718], ["O", "2i", 0.4891, 0.7089, 0.3835]], "relaxed_in": "r²SCAN+rVV10", "starting_structure": "a measured one from the Crystallography Open Database"}, "ground_state": {"method": "r²SCAN+rVV10", "program": "dft", "energy_above_hull_meV_per_atom": 124, "magnetic_order": "none"}, "run_times": {"this_property": ["r²SCAN+rVV10 single point with band energies, 5 runs (36 atoms, 48 k-points): from 8 s (bands at 106 k-points) to 17 s (bands at 295 k-points) on 16 vCPUs (AMD EPYC), summing to 67 s.", "BoltzTraP2, band interpolation and Boltzmann transport (36 atoms, 3 bands, 627 irreducible k-points): 8 s on 4 vCPUs (AMD EPYC).", "Together these used 18 vCPU-minutes."]}}